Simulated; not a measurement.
{"series": "Ba on Mg's site in different crystals", "what_changes": "the host, in order of its band gap", "about": "These values are gathered from the members' own records, and the series may have further members that aren't given here. A pair of members is compared in the methods that have both. The methods disagree on it if two put it in opposite orders, each by more than any stated margin, and it's otherwise too close to tell if one is within that margin. Signs are counted likewise. A percentage is null where the mean size is within the margin. Agreement between methods doesn't show that they're right.", "quantities": [{"quantity": "the donor level, at which it stops being positive, in eV below the conduction-band bottom", "methods_and_checks": ["Each member is one guest atom in a supercell at one k-point, corrected for the cell's size, and usually by a larger cell in r²SCAN, which in narrow gaps has four. With VASP its structures were searched for in PBEsol and relaxed in r²SCAN, with rVV10 where that is named. The hybrids HSE06 and DD-RSH-CAM, in our DFT code, start mainly from those and from each other's, and r²SCAN's levels are set against HSE06's band edges, so the three aren't independent. Spin–orbit coupling is left out. Where an element has several sites, members may be on different ones. A value that isn't settled is left out, and the members' own records have further doubts. On 104 measured levels r²SCAN was 14% of the gap off on average, which passed our mark. It missed on 3d metals on a site and in Ge. On 105 measured levels HSE06 was 13% of the gap off on average, which passed our mark. It missed on 3d metals on a site, on interstitials and in Ge. On 98 measured levels DD-RSH-CAM was 16% of the gap off on average, which passed our mark. It missed on 3d metals on a site, on interstitials, in Ge, on single acceptors, on interstitial hydrogen and on 3d metals. The tests of the method as it's run here weren't blind: the calculation, and our rules for which values count, were refined after results on those cases had been seen, though nothing was fitted to them. In earlier blind tests against measurement, all three passed our mark on hydrogen and missed it on single donors, and r²SCAN passed it on 3d metals and missed it on single acceptors. A level in the gap is never negative, so the tally of signs says nothing here."], "members": [{"member": "MgZn7Se8 (F-43m)", "note": "It rests on a trapped carrier's orbital in r²SCAN. It isn't settled in HSE06.", "r²SCAN": 2.05, "DD-RSH-CAM": 2.67}, {"member": "MgZnO2 (Pmc2_1)", "note": "It rests on a trapped carrier's orbital in r²SCAN.", "r²SCAN": 3.3, "HSE06": 3.67, "DD-RSH-CAM": 4.01}, {"member": "MgO (Fm-3m)", "note": "It rests on a trapped carrier's orbital in r²SCAN.", "r²SCAN": 5.29, "HSE06": 5.98, "DD-RSH-CAM": 6.79}, {"member": "MgAl2O4 (Fd-3m)", "note": "It is (+2/0) in DD-RSH-CAM. It rests on a trapped carrier's orbital in r²SCAN.", "r²SCAN": 5.61, "HSE06": 6.4, "DD-RSH-CAM": 7.02}, {"member": "MgF2 (P4_2/mnm)", "note": "It rests on a trapped carrier's orbital in r²SCAN.", "r²SCAN": 7.55, "HSE06": 9.15, "DD-RSH-CAM": 10.92}], "agreement": {"margin": 0.05, "all methods": {"on_each_member's_sign": {"agree": 5, "disagree": 0}, "on_each_pair's_order": {"agree": 10, "disagree": 0}}, "DD-RSH-CAM against r²SCAN": {"on_each_member's_sign": {"agree": 5, "disagree": 0}, "on_each_pair's_order": {"agree": 10, "disagree": 0}, "mean_difference": 1.52, "mean_absolute_difference_as_percent_of_the_mean_size": 32.0, "mean_absolute_difference_in_changes_between_members_as_percent_of_their_mean_size": 47.3}, "HSE06 against r²SCAN": {"on_each_member's_sign": {"agree": 4, "disagree": 0}, "on_each_pair's_order": {"agree": 6, "disagree": 0}, "mean_difference": 0.863, "mean_absolute_difference_as_percent_of_the_mean_size": 15.9, "mean_absolute_difference_in_changes_between_members_as_percent_of_their_mean_size": 29.0}}}, {"quantity": "formation energy from the elements at 0 K, with the Fermi level in mid-gap, in eV", "methods_and_checks": ["The guest comes from its element at 0 K, and any atom that it replaces returns to its own, so no compound limits their chemical potentials. The Fermi level is in the middle of HSE06's gap, and each method has its own lowest charge there. The elements have r²SCAN's structures and magnetic orders in each method, but for weak moments and moves worth under 0.05 eV, and any change that r²SCAN found in a larger supercell is added in each. Unless it's noted otherwise, the r²SCAN and rev-vdW-DF2 values are VASP's, shifted by our DFT code's difference from it on single points in r²SCAN. The HSE06 value comes from the same code and supercells as its levels, with no dispersion forces. The rev-vdW-DF2 value comes from single points in VASP on r²SCAN's structures and spins, at each charge within 0.5 eV of the lowest in r²SCAN. HSE06's and rev-vdW-DF2's formation energies haven't been checked against measurements."], "members": [{"member": "MgZn7Se8 (F-43m)", "r²SCAN": 0.68, "rev-vdW-DF2": 0.73}, {"member": "MgZnO2 (Pmc2_1)", "r²SCAN": 1.62, "HSE06": 1.79, "rev-vdW-DF2": 1.68}, {"member": "MgO (Fm-3m)", "r²SCAN": 5.96, "HSE06": 5.78, "rev-vdW-DF2": 5.7}, {"member": "MgAl2O4 (Fd-3m)", "r²SCAN": 4.12, "HSE06": 4.04, "rev-vdW-DF2": 4.11}], "agreement": {"margin": 0.1, "all methods": {"on_each_member's_sign": {"agree": 4, "disagree": 0}, "on_each_pair's_order": {"agree": 6, "disagree": 0}}, "rev-vdW-DF2 against r²SCAN": {"on_each_member's_sign": {"agree": 4, "disagree": 0}, "on_each_pair's_order": {"agree": 6, "disagree": 0}, "mean_difference": -0.04, "mean_absolute_difference_as_percent_of_the_mean_size": 3.1, "mean_absolute_difference_in_changes_between_members_as_percent_of_their_mean_size": 5.6}, "HSE06 against r²SCAN": {"on_each_member's_sign": {"agree": 3, "disagree": 0}, "on_each_pair's_order": {"agree": 3, "disagree": 0}, "mean_difference": -0.03, "mean_absolute_difference_as_percent_of_the_mean_size": 3.7, "mean_absolute_difference_in_changes_between_members_as_percent_of_their_mean_size": 8.1}}}]}